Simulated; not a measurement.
{"formula": "La3Rh4Sb4", "space_group": "Immm", "property": "optical response and colour of a metal", "method": {"name": "r²SCAN", "program": "dft", "known_error": "In our tests on 21 metals, its reflectance near 633 nm missed the measured one by 4 percentage points in the median, but by 19 to 28 in copper, TiN and AuAl₂, and in an earlier test by 38 in VN."}, "notes": ["The spectrum is that of independent particles, without local fields or spin–orbit coupling. The free electrons' damping isn't calculated, but taken as 0.1 eV. The transitions between bands are smeared by 0.1 eV, and their lifetimes, which would smooth peaks and dips, are left out.", "A reflectance is a flat surface's at normal incidence, and the colour is that of its mirror reflection in daylight. They and ε are means over polarisations. The film is free-standing and has that mean ε, and the sunlight is AM1.5G. The sphere is far smaller than the wavelength, and a value for a range is a mean over photon energy.", "r²SCAN misplaces the f levels of La, so the transitions from or to them are unreliable.", "The lowest plasmon is taken as the first energy at which ε₁ rises through zero with an ε₂ under 2, or under 5 if that zero is sharp. The strongest peak of energy loss can lie far higher. Over 8 eV ε₁ often grazes zero, so the plasmon can be many eV wide, and another zero could have counted. Its energy hasn't been tested against measurement."], "values": {"unscreened_plasma_energy_of_free_electrons_eV": 2.36, "least_unscreened_plasma_energy_over_polarisations_eV": 2.19, "polarisation_of_plasmon_and_onset": "along b", "lowest_plasmon_eV": 13.68, "interband_onset_eV": null, "reflectance_percent": {"450 nm": 48, "550 nm": 45, "633 nm": 50, "650 nm": 49}, "permittivity_at_633_nm": {"ε1": 4.1, "ε2": 19}, "interband_ε2": {"0.5 eV": 32, "0.75 eV": 26, "1 eV": 20, "1.25 eV": 19, "1.5 eV": 19, "2 eV": 18, "3 eV": 11, "5 eV": 8.5}, "colour_CIELAB": {"L*": 74, "a*": 3, "b*": 0, "C*": 3}, "sunlight_absorbed_by_an_opaque_piece_percent": 52, "daylight_through_a_10_nm_film_percent": 28, "width_of_hyperbolic_range_eV": 0.0, "absorption_of_a_small_sphere_in_water_um2_per_um3": {"400 to 700 nm": 15, "700 to 1350 nm": 5.5}, "mean_interband_ε2_from_800_to_2500_nm": 22}, "structure": {"cell": {"a": 4.284, "b": 4.474, "c": 27.021}, "sites": [["La", "2a", 0, 0, 0], ["La", "4j", 0.5, 0, 0.3526], ["Rh", "4i", 0, 0, 0.2505], ["Rh", "4j", 0.5, 0, 0.0997], ["Sb", "4i", 0, 0, 0.446], ["Sb", "4j", 0.5, 0, 0.1951]], "relaxed_in": "r²SCAN", "starting_structure": "a calculated one from the Open Quantum Materials Database"}, "ground_state": {"method": "r²SCAN", "program": "dft", "energy_above_hull_meV_per_atom": 13, "magnetic_order": "none"}, "notes_on_the_results": {"notes": ["The free electrons' plasma energy is 2.36 eV (2.4 along a, 2.5 along b and 2.2 along c). The plasmon is given for light polarised along b, where the crystal conducts best. That polarisation's ε₁ first rises through zero at 0.49 eV, but with an ε₂ of 27 that is too damped to count as a plasmon. The lowest zero that is sharp, or has little loss, is the plasmon at 13.68 eV.", "For light polarised along b, the ε₂ of the transitions between bands is already over 1 at 0.3 eV, the lowest energy that is looked at, so no onset is given. A clear window, in which it stays under 1 just above the plasmon, is looked for only where the plasmon lies under 5 eV.", "At 633 nm, by axis, ε is 5.1 + 18i along a, 6.3 + 16i along b and 0.73 + 23i along c. Depending on the polarisation, it reflects 48% along a, 46% along b and 56% along c, a contrast of 10 points.", "The absorption of a small sphere of it in water has no strong, clear peak between 0.5 and 5 eV, but rises to 50 μm² per μm³ by 5 eV. The sphere's plasmon needs ε₁ near −3.5 and a small ε₂.", "From 4.77 eV to 6.27 eV, ε₁ is negative for one polarisation and positive for another, and that is the widest of several such stretches. But to count as hyperbolic it has to be larger in size than ε₂ in both, and no such range is 0.05 eV wide. Within that stretch it comes nearest at 5.32 eV, where ε is 1.9 + 8.0i along a, −0.04 + 8.0i along b and −2.3 + 9.3i along c."]}, "run_times": {"this_property": ["r²SCAN single point with independent-particle optics (11 atoms, 240 k-points, 211 bands, k·p interpolation between the k-points): 5.8 min on 4 vCPUs (AMD EPYC)."]}}